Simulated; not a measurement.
{"formula": "Mg2AuBi", "space_group": "P4/mmm", "property": "orbital make-up of the electronic states", "method": {"name": "r²SCAN, with Löwdin's projections of the states", "program": "our DFT code", "known_error": "In our tests on 61 crystals, our DFT code and VASP agreed within 0.05 eV on a centre and 1 point on a share nine times in ten, but another choice of orbitals often changes a share by 10 to 60% of itself, and typically moves a centre by 0.1 eV, or by 0.3 for an early metal's d and 0.7 for a metal's p."}, "notes": ["Our DFT code projects the states on free atoms' orbitals, made orthogonal by Löwdin's method, and our own script averages over energy, so counts and shares are approximate.", "A shell's centre is the mean energy of the middle 80% of its filled states, over all its element's atoms, and its marks are the means around their 10% and 90% points. Its count includes its share of the bonds, so a formally empty shell has one too.", "Energies are from the Fermi level, and states are counted down to −12 eV, or −17 for Bi 6s and Bi 6p. A shell may have gaps between its marks, so its centre is a mean and needn't be a level. Weight in a distant band can pull a mark far out, and the centre too.", "Densities of states are of both spins, and are converged to about 5%, except beside narrow peaks and in dips. Those at the Fermi level are averaged over about 0.1 eV, so beside a steep edge they take in its tail.", "These states are calculated without spin–orbit coupling, which would split Au 5d and Bi 6p."], "caution": "Some of these results are doubtful; see the notes after them.", "values": {"filled_shells": {"Au 5d": {"electrons_per_atom": 9.8, "centre_eV": -5.17, "lower_mark_eV": -6.0, "upper_mark_eV": -4.2}, "Bi 6s": {"electrons_per_atom": 1.9, "centre_eV": -11.17, "lower_mark_eV": -12.7, "upper_mark_eV": -6.0}, "Bi 6p": {"electrons_per_atom": 3.9, "centre_eV": -3.11, "lower_mark_eV": -6.3, "upper_mark_eV": -0.8}}, "states_at_the_fermi_level_per_eV_per_atom": 0.31, "mean_states_per_eV_per_atom_in_ranges_from_the_fermi_level": {"−1.5 to 0 eV": 0.32, "−0.3 to 0 eV": 0.31, "0 to 0.3 eV": 0.33, "0 to 1.5 eV": 0.36}, "shares_at_the_fermi_level_percent": {"Bi 6p": 37, "Au 5d": 3, "Bi 6s": 2, "the rest": 58}, "states_at_the_fermi_level_per_eV_per_atom_of_its_element": {"Au 5d": 0.038, "Bi 6s": 0.023, "Bi 6p": 0.45}}, "structure": {"cell": {"a": 3.372, "c": 7.761}, "sites": [["Mg", "2g", 0, 0, 0.1963], ["Au", "1c", 0.5, 0.5, 0], ["Bi", "1d", 0.5, 0.5, 0.5]], "relaxed_in": "r²SCAN", "starting_structure": "a calculated one from the Alexandria database"}, "ground_state": {"method": "r²SCAN", "program": "our DFT code", "energy_above_hull_meV_per_atom": 97, "magnetic_order": "none"}, "notes_on_the_results": {"notes": ["Within 1.5 eV of the Fermi level the density of states, per eV and atom and averaged over about 0.1 eV, is highest (0.46) at the upper end of that range. Within 1.5 eV of the Fermi level it is lowest (0.29) at −0.35 eV.", "The rest of the states lies in shells that aren't named, such as most elements' outer s, or in no orbital, as between the atoms. At the Fermi level it is so large that the named shells are a poor description. Most metals' empty p shells aren't projected on, so their neighbours' counts and shares take in part of that weight."]}, "run_times": {"this_property": ["Our DFT code, r²SCAN single point with density of states (4 atoms, 605 k-points, 3,249-point k-mesh for the density of states): 20 s on 4 vCPUs (AMD EPYC)."]}}